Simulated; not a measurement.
{"formula": "CdP2O6", "space_group": "C2/c", "property": "lattice thermal conductivity", "of": {"temperature_K": 300}, "method": {"name": "the phonons' Boltzmann equation with three-phonon, four-phonon and isotope scattering, and wave-like tunnelling between branches, on forces from r²SCAN", "program": "The DFT code, and phono3py 4.13, with our own scripts for the force constants, the four-phonon rates and the isotopes' scattering", "known_error": "In our test of r²SCAN near 300 K on 7 crystals with such strongly damped phonons, it was typically a factor of 1.4 from the measured value, and mostly too low. Our first tests had four-phonon rates from the quartic constants alone. With this record's method, on r²SCAN's or r²SCAN+rVV10's forces from the DFT code, 68 crystals' conductivities near 300 K lay a median of 12% above their measured values, and missed them by a factor of 1.3 on average. Most of those have no molecular ion."}, "notes": ["The conductivity is a mean over directions, for the perfect lattice as it is at 0 K, whether or not that survives to this temperature.", "The force constants were fitted to the forces in 70 randomly displaced supercells, with Born charges found by perturbation theory with r²SCAN.", "The strongest bonds set the cubic forces' share, which says little of a loosely held atom.", "The carriers' medians are weighted by the heat that each mode carries, and that of the free path needn't be the product of the other two. These medians follow whichever modes still carry the heat, so more scattering can raise them.", "Branches are counted from the lowest at each wavevector.", "The phonons' mesh has 150 wavevectors, and a listed mode's share of the heat is that of all its equivalent wavevectors together. The modes nearest Γ also stand for the longer waves that the mesh misses, so their shares, and those of the lowest frequencies, depend on the mesh. The four-phonon rates are sampled at random, so the lifetime and share of a mode that is scattered mostly that way can be far off.", "Tunnelling between branches is in the conductivity, and is left out of the shares of the heat and of the medians.", "An element's sites are numbered in the order in which the structure lists them.", "Wavevectors q are in the reciprocal axes of the conventional cell.", "The remaining notes are on the crystal's structure and ground state.", "A real form can lie above another if it is made at high pressure or temperature. DFT can also misrank two forms, as r²SCAN puts rutile above anatase, and hcp Co above bcc.", "The gap in r²SCAN is typically 20 to 30% too narrow, by our tests."], "caution": "Some of these results are doubtful; see the notes after them.", "values": {"conductivity_W_per_m_K": 1.1, "conductivity_by_axis_W_per_m_K": {"a": 0.95, "b": 1.2, "c": 0.99}, "principal_conductivities_W_per_m_K": [0.92, 1.1, 1.2], "isotopically_pure_conductivity_W_per_m_K": 1.1, "conductivity_in_100_nm_grains_W_per_m_K": 0.96, "conductivity_by_axis_within_one_100_nm_grain_W_per_m_K": {"a": 0.86, "b": 1.1, "c": 0.91}, "frequency_below_which_heat_is_carried_in_100_nm_grains_cm-1": {"50%": 40, "90%": 216}, "percent_of_heat_by_the_lowest_three_branches_in_100_nm_grains": 68, "lattice_thermal_diffusivity_mm2_per_s": 0.54, "isochoric_heat_capacity_MJ_per_m3_K": 1.97, "heat_carriers": {"median_free_path_nm": 10, "median_speed_km_per_s": 2.3, "median_lifetime_ps": 4.7, "percent_of_heat_capacity_that_carries_half_the_heat": 0.65}, "frequency_below_which_heat_is_carried_cm-1": {"50%": 37, "90%": 193}, "percent_of_heat_by_frequency_cm-1": {"0 to 100": 79, "100 to 200": 12, "200 to 300": 2, "300 to 400": 2, "400 to 500": 0, "500 to 600": 2, "over 600": 3}, "percent_of_heat_by_branch": {"1": 35, "2": 24, "3": 14, "4": 1, "5": 1, "6": 0, "7 to 108": 25}, "modes_that_carry_the_most_heat": [{"branch": 1, "at": "q = (0, 0, 1/5)", "equivalent_wavevectors": 2, "frequency_cm-1": 19, "speed_km_per_s": 3.2, "lifetime_ps": 24, "percent_of_heat": 6.4}, {"branch": 1, "at": "q = (1/3, 1/5, 0)", "equivalent_wavevectors": 4, "frequency_cm-1": 32, "speed_km_per_s": 3.1, "lifetime_ps": 8.0, "percent_of_heat": 3.9}, {"branch": 3, "at": "q = (0, 1/5, 0)", "equivalent_wavevectors": 2, "frequency_cm-1": 37, "speed_km_per_s": 4.5, "lifetime_ps": 6.4, "percent_of_heat": 3.7}, {"branch": 2, "at": "q = (0, 1/5, 1/5)", "equivalent_wavevectors": 4, "frequency_cm-1": 26, "speed_km_per_s": 2.7, "lifetime_ps": 9.9, "percent_of_heat": 3.6}, {"branch": 1, "at": "q = (0, 1/5, 1/5)", "equivalent_wavevectors": 4, "frequency_cm-1": 21, "speed_km_per_s": 1.9, "lifetime_ps": 18, "percent_of_heat": 3.0}, {"branch": 1, "at": "q = (1/3, 0, −1/5)", "equivalent_wavevectors": 2, "frequency_cm-1": 24, "speed_km_per_s": 2.6, "lifetime_ps": 11, "percent_of_heat": 2.6}, {"branch": 3, "at": "q = (1/3, 0, −1/5)", "equivalent_wavevectors": 2, "frequency_cm-1": 35, "speed_km_per_s": 3.6, "lifetime_ps": 5.3, "percent_of_heat": 2.4}, {"branch": 2, "at": "q = (0, 1/5, 0)", "equivalent_wavevectors": 2, "frequency_cm-1": 28, "speed_km_per_s": 3.5, "lifetime_ps": 6.7, "percent_of_heat": 2.3}], "heat_capacity_weighted_anharmonic_linewidth_percent_of_frequency": 4.8, "that_linewidth_without_four_phonon_scattering_percent": 2.8, "cubic_forces_at_classical_thermal_displacements_percent_of_harmonic": 13, "four_phonon_percent_of_heat_carrying_phonons_scattering": 23, "tunnelling_percent_of_conductivity": 36}, "structure": {"cell": {"a": 12.498, "b": 8.648, "c": 10.473, "beta": 119.87}, "sites": [["Cd", "4c", 0.25, 0.25, 0], ["Cd", "4e", 0, 0.5356, 0.25], ["P", "8f", 0.0074, 0.2304, 0.4778], ["P", "8f", 0.1892, 0, 0.6899], ["O", "8f", 0.0415, 0.2584, 0.9184], ["O", "8f", 0.0489, 0.3633, 0.4257], ["O", "8f", 0.0931, 0.1361, 0.163], ["O", "8f", 0.1175, 0.1077, 0.5483], ["O", "8f", 0.2064, 0.4308, 0.8239], ["O", "8f", 0.219, 0.079, 0.8277]], "relaxed_in": "r²SCAN", "starting_structure": "a measured one from the Crystallography Open Database"}, "ground_state": {"method": "r²SCAN", "program": "dft", "energy_above_hull_meV_per_atom": 7, "magnetic_order": "none"}, "notes_on_the_results": {"notes": ["The isotopes' scattering is by Tamura's formula, with each atom's density of modes from our own sum over 9,259 wavevectors, in place of phono3py's widths.", "The four-phonon rates are our own sum of the golden rule. Beside the quartic constants, their amplitude has the cubic ones in second order, which cancel much of the quartic term where stiff bonds swing. Here four-phonon scattering still gives much of the mean linewidth. Small errors in the fitted constants can spoil that cancellation, so the linewidth may be too high, and the conductivity too low.", "Resonances, which the three-phonon rates already count, are subtracted from the four-phonon ones, and a rate that then falls below zero is set to zero.", "The direction of the lowest principal value lies 23° from a.", "The mean conductivity may not be converged, since in the relaxation-time approximation it changes by 13% between a coarser mesh of phonons and this one.", "The conductivity along a may not be converged, since the mesh of phonons has no more wavevectors along a than the coarser one that checks it.", "The value along b is rough, since in the relaxation-time approximation it changes by 20% between a coarser mesh of phonons and this one.", "The conductivity would be 25% higher without four-phonon scattering, and unchanged in the relaxation-time approximation.", "Our own correction for the longest sound waves, which phono3py's mesh samples poorly, gives 12% of the conductivity.", "The grains' walls are taken to scatter every phonon. The conductivity in grains includes 0.38 W/(m K) of tunnelling, which was calculated again with the walls' scattering added to the modes' widths. The values by axis within one grain include tunnelling.", "Tunnelling isn't calculated again for the mean values without four-phonon scattering and with one isotope of each element, but is held at 0.38 W/(m K).", "By the fitted force constants, the lowest optical mode at Γ is 55 cm⁻¹, with 50% of its kinetic energy on Cd (44% on Cd1), 32% on O (10% on O6) and 19% on P (12% on P2); and the lowest mode of the waves that double the cell, at q = (1/2, 1/2, 1/2), is 36 cm⁻¹, with 51% of its kinetic energy on Cd (37% on Cd1 and 14% on Cd2), 33% on O and 16% on P. Under 40 cm⁻¹ the fit can be off by tens of cm⁻¹, and can hide a weak instability. A mode can be low because its atoms are heavy, so these shares needn't show which atom is held most loosely.", "At 300 K its phonons are strongly damped. Heat then also shifts their frequencies, which is left out, and can change the value by a third or more.", "A separate calculation of its harmonic spectrum, by frozen waves, found no imaginary mode at its own wavevectors.", "The remaining notes are on the crystal's structure and ground state.", "The crystal lies 7 meV per atom above another structure of this formula, one from the Materials Project in space group Pbca."]}, "run_times": {"this_property": ["Drawing of randomly displaced supercells: 6 s on 4 vCPUs (AMD EPYC).", "r²SCAN single point, 74 runs: from 6 s (144 atoms, 1 k-point) to 41 s (180 atoms, 4 k-points) on 16 vCPUs (AMD EPYC), summing to 24 min.", "r²SCAN DFPT permittivity and Born charges with their ground state (36 atoms, 18 k-points, further k-points of its own for the field's response): 30 s on 16 vCPUs (AMD EPYC).", "phono3py and our own script, phonon Boltzmann transport with three-phonon scattering and randomly sampled four-phonon processes, after a fit of force constants to given forces (36 atoms, 150 three-phonon q-points): 24 min on 16 vCPUs (AMD EPYC).", "Together these used 13 vCPU-hours."]}}